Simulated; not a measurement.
{"formula": "Ge2O3(SO4)", "space_group": "Pmn2_1", "property": "second-order optical susceptibility", "method": {"name": "r²SCAN perturbation theory to third order, for the electrons at low frequency with the ions held, on the structure from r²SCAN+rVV10", "program": "The DFT code, with our own scripts for the figures over directions", "known_error": "In our tests on 17 crystals with gaps over 1.5 eV in r²SCAN, a main entry was typically 15% from the one measured with infrared light and at worst 3 times it, in NaNO₂, and small entries were far rougher."}, "notes": ["The response has local fields but no excitons, and keeps r²SCAN's own gap, which is about 4.2 eV on its k-mesh, though a mesh can miss the band edges.", "d is half of χ⁽²⁾, in Voigt's notation with x, y and z along a, b and c. Symmetry, and Kleinman's at low frequency, gives the entries that aren't listed, and all change sign in the inverted crystal.", "A powder's d is Kurtz and Perry's root mean square over orientations, which ignores phase matching. The largest d is a size, without its sign.", "Miller's ratio is the powder's d over the cube of the mean linear susceptibility.", "The remaining notes are on the crystal's structure and ground state.", "The gap in r²SCAN+rVV10 is typically 20 to 30% too narrow, by our tests."], "caution": "The crystal's structure or ground state is in some doubt; see the notes after the results.", "values": {"powder_d_pm_per_V": 0.78, "largest_d_with_pump_and_harmonic_polarised_alike_pm_per_V": 1.13, "light_polarised_for_that_d": "at θ = 58° from z and φ = 90° from x", "d_pm_per_V": {"d32": 1.08, "d33": -0.71, "d31": -0.6}, "refractive_indices_for_light_polarised": {"along a": 1.635, "along b": 1.561, "along c": 1.617}, "miller_ratio_pm_per_V": 0.199}, "structure": {"cell": {"a": 9.818, "b": 5.628, "c": 5.082}, "sites": [["Ge", "4b", 0.1564, 0.0608, 0], ["S", "2a", 0, 0.3915, 0.3102], ["O", "2a", 0, 0.193, 0.4874], ["O", "2a", 0, 0.6265, 0.4088], ["O", "2a", 0, 0.9258, 0.9419], ["O", "4b", 0.1246, 0.36, 0.1179], ["O", "4b", 0.2436, 0.8901, 0.2272]], "relaxed_in": "r²SCAN+rVV10", "starting_structure": "a calculated one from the Open Quantum Materials Database"}, "ground_state": {"method": "r²SCAN+rVV10", "program": "dft", "energy_above_hull_meV_per_atom": 106, "magnetic_order": "none"}, "notes_on_the_results": {"notes": ["The remaining notes are on the crystal's structure and ground state.", "The crystal's relaxation moved far from the starting structure."]}, "run_times": {"this_property": ["r²SCAN DFPT Raman tensors and χ⁽²⁾ with their ground state (20 atoms, 18 k-points, 75-point k-mesh for the density and further k-points of its own for the field's response): 75 s on 16 vCPUs (AMD EPYC)."]}}